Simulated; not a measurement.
{"formula": "K2CuPdF6", "space_group": "I4/mmm", "property": "refractive index and optical absorption", "method": {"name": "r²SCAN by independent particles, moved to HSE06's gap, without excitons, local fields, phonons or spin–orbit coupling", "program": "dft", "known_error": "We have no test on magnets, and in our tests on 54 other crystals with direct gaps over 1.2 eV, it missed the refractive index measured below the gap by 3% on average."}, "notes": ["The onsets share the error of HSE06's gap. In our tests on 44 magnetic insulators of 3d metals, HSE06 missed the measured gap, mostly an edge of absorption, by 0.7 eV on average, and was usually too wide.", "The remaining notes are on the crystal's structure and ground state.", "r²SCAN can choose the wrong magnetic order, or give one to a crystal that really has none."], "caution": "Some of these results are doubtful; see the notes after them.", "structure": {"cell": {"a": 5.753, "c": 8.621}, "sites": [["K", "4d", 0, 0.5, 0.25], ["Cu", "2a", 0, 0, 0], ["Pd", "2b", 0, 0, 0.5], ["F", "4e", 0, 0, 0.2532], ["F", "8h", 0.2356, 0.2356, 0]], "relaxed_in": "r²SCAN", "starting_structure": "a calculated one, made by putting other elements into a structure from the Materials Project or the Crystallography Open Database and relaxing it with the learned potential PET-OMat"}, "values": {"refractive_index_at_long_wavelengths": 1.77, "electronic_permittivity": 3.14, "refractive_index_at_589_nm": 1.86, "refractive_index_at_589_nm_by_polarisation": {"across c": 1.88, "along c": 1.81}, "birefringence_at_long_wavelengths": 0.057, "birefringence_at_589_nm": 0.075, "abbe_number": 11, "onset_of_direct_absorption_at_1_per_μm_eV": 3.54, "onset_above_band_gap_eV": 0.27, "onset_of_direct_absorption_at_10_per_μm_eV": 3.61, "direct_absorption_at_589_nm_per_μm": 0, "efficiency_of_an_ideal_solar_cell_0.5_μm_thick_by_direct_absorption_percent": 1.0}, "ground_state": {"method": "r²SCAN", "program": "dft", "energy_above_hull_meV_per_atom": 7, "magnetic_order": "antiferromagnetic"}, "notes_on_the_results": {"notes": ["Every transition is moved up by 2.53 eV, which makes the least direct gap 3.54 eV, as in HSE06. The band gap in HSE06 is 3.27 eV, and without phonons nothing is absorbed between the two.", "The transition across r²SCAN's least direct gap is weak: its Kane energy 2|p|²/m is 0.36 eV, as a mean over polarisations (0.54 across c and 0.00 along c). The first transition at that point whose mean Kane energy is 1 eV or more lies 0.86 eV higher. But absorption is strong just above that gap, so the transition across the least direct gap doesn't describe the edge.", "Some polarisation reaches 1 per μm at 3.54 eV, and at 3.86 eV all of them do, a spread of 0.32 eV. By axis, it is first reached at 3.54 eV across c and 3.86 eV along c.", "Up to 11 eV, the mean ε₂, smoothed by 0.1 eV, has peaks of 7.1 at 4.4 eV, 2.3 at 5.6 eV, 1.0 at 9.3 eV and 0.99 at 10.0 eV.", "The shift exceeds the gap that it corrects, so the strength of the absorption near the edge is uncertain. Where that absorption is strong, the index is uncertain too, even at long wavelengths. In a magnet one shift for all transitions is crude, and those within an ion's own shell, which colour many such crystals, are missing.", "The remaining notes are on the crystal's structure and ground state.", "Against the structure on which the magnetic orders were first compared, the lowest one's relaxation strains the crystal by up to 3.1% and shifts atoms by up to 0.08 Å.", "The starting and relaxed structures are both distorted forms of one more symmetric crystal, but about different axes of it. The given structure, and any values by direction, are those of one domain of that distortion. A mixture of domains, or warmth, could average the distortion out.", "Without a U, the gap in r²SCAN of a compound with moments on an open d shell can be several times too narrow."]}, "run_times": {"this_property": ["HSE06 single point with band energies (20 atoms, 32 k-points, bands at 3 k-points, spin-polarised): 68 s on 16 vCPUs (Intel Xeon).", "r²SCAN single point with independent-particle optics, 2 runs (20 atoms, 300 k-points, spin-polarised): 75 s (1 k-point for the optics, 37 empty bands) and 19 min (71 empty bands, k·p interpolation between the k-points) on 16 vCPUs (Intel Xeon).", "Together these used 5.7 vCPU-hours."]}}